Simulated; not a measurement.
{"formula": "Ru2SnP", "space_group": "Pmmn", "property": "optical response and colour of a metal", "method": {"name": "r²SCAN", "program": "dft", "known_error": "In our tests on 21 metals, its reflectance near 633 nm missed the measured one by 4 percentage points in the median, but by 19 to 28 in copper, TiN and AuAl₂, and in an earlier test by 38 in VN."}, "notes": ["The spectrum is that of independent particles, without local fields or spin–orbit coupling. The free electrons' damping isn't calculated, but taken as 0.1 eV. The transitions between bands are smeared by 0.1 eV, and their lifetimes, which would smooth peaks and dips, are left out.", "A reflectance is a flat surface's at normal incidence, and the colour is that of its mirror reflection in daylight. They and ε are means over polarisations. The film is free-standing and has that mean ε, and the sunlight is AM1.5G. The sphere is far smaller than the wavelength, and a value for a range is a mean over photon energy.", "The lowest plasmon is taken as the first energy at which ε₁ rises through zero with an ε₂ under 2, or under 5 if that zero is sharp. The strongest peak of energy loss can lie far higher. Over 8 eV ε₁ often grazes zero, so the plasmon can be many eV wide, and another zero could have counted. Its energy hasn't been tested against measurement."], "values": {"unscreened_plasma_energy_of_free_electrons_eV": 3.56, "least_unscreened_plasma_energy_over_polarisations_eV": 3.22, "polarisation_of_plasmon_and_onset": "along a", "lowest_plasmon_eV": 20.74, "interband_onset_eV": null, "reflectance_percent": {"450 nm": 43, "550 nm": 44, "633 nm": 46, "650 nm": 46}, "permittivity_at_633_nm": {"ε1": 4.9, "ε2": 14}, "interband_ε2": {"0.5 eV": 52, "0.75 eV": 46, "1 eV": 24, "1.25 eV": 18, "1.5 eV": 17, "2 eV": 14, "3 eV": 13, "5 eV": 14}, "colour_CIELAB": {"L*": 72, "a*": 2, "b*": 1, "C*": 3}, "sunlight_absorbed_by_an_opaque_piece_percent": 49, "daylight_through_a_10_nm_film_percent": 33, "width_of_hyperbolic_range_eV": 0.0, "absorption_of_a_small_sphere_in_water_um2_per_um3": {"400 to 700 nm": 13, "700 to 1350 nm": 6.2}, "mean_interband_ε2_from_800_to_2500_nm": 30}, "structure": {"origin_choice": 2, "cell": {"a": 3.464, "b": 5.766, "c": 6.461}, "sites": [["Ru", "4e", 0.25, 0.0067, 0.1873], ["Sn", "2a", 0.25, 0.25, 0.5596], ["P", "2b", 0.25, 0.75, 0.9076]], "relaxed_in": "r²SCAN", "starting_structure": "a guess, made by putting other elements into another crystal's structure, and relaxing or resizing it with learned potentials"}, "ground_state": {"method": "r²SCAN", "program": "dft", "energy_above_hull_meV_per_atom": 0, "magnetic_order": "none"}, "notes_on_the_results": {"notes": ["The free electrons' plasma energy is 3.56 eV (4.0 along a, 3.4 along b and 3.2 along c). The plasmon is given for light polarised along a, where the crystal conducts best. That polarisation's ε₁ first rises through zero at 0.56 eV, but with an ε₂ of 56 that is too damped to count as a plasmon. The lowest zero that is sharp, or has little loss, is the plasmon at 20.74 eV.", "For light polarised along a, the ε₂ of the transitions between bands is already over 1 at 0.3 eV, the lowest energy that is looked at, so no onset is given. A clear window, in which it stays under 1 just above the plasmon, is looked for only where the plasmon lies under 5 eV.", "At 633 nm, depending on the polarisation, it reflects 49% along a, 40% along b and 48% along c, a contrast of 9 points.", "The absorption of a small sphere of it in water has no strong, clear peak between 0.5 and 5 eV, but rises to 32 μm² per μm³ by 5 eV. The sphere's plasmon needs ε₁ near −3.5 and a small ε₂.", "From 1.00 eV to 1.92 eV, ε₁ is negative for one polarisation and positive for another, and that is the widest of several such stretches. But to count as hyperbolic it has to be larger in size than ε₂ in both, and no such range is 0.05 eV wide. Within that stretch it comes nearest at 1.11 eV, where ε is −6.2 + 34i along a, 4.6 + 7.9i along b and −12 + 21i along c."]}, "run_times": {"this_property": ["r²SCAN single point with independent-particle optics (8 atoms, 450 k-points, 60 empty bands): 31 min on 4 vCPUs (AMD EPYC)."]}}